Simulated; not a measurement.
{"formula": "CaFe5O7", "space_group": "Cmcm", "property": "electric field gradients and quadrupole couplings", "method": {"name": "r²SCAN+U (U = 2.5 eV on Fe)", "program": "dft", "known_error": "In our tests on 74 crystals, none a known magnet or with a U, 83 quadrupole couplings lay typically 10% from the measured ones, but small ones can be far off, and in four salts with nearly degenerate d orbitals Fe's Mössbauer splittings were mostly 1.6 to 3 times too large."}, "notes": ["The gradients are for atoms at rest. Vzz is the tensor's principal value of largest size. A coupling is the size of eQVzz/h, for the isotope's tabulated quadrupole moment Q (Stone, IAEA, INDC(NDS)-0833, 2021). A site's number counts its element's sites in the structure's order.", "The gradients are those of the magnetic state, whose order, uneven filling of the orbitals or slight distortion can give a site a gradient or an asymmetry that the structure's symmetry forbids. Where it makes a site's atoms differ, the largest is given. An NQR line leaves out the hyperfine field of that order, which would split it.", "The remaining notes are on the crystal's structure and ground state.", "In our tests on oxides, the gap in r²SCAN with a U missed measured ones by 0.5 eV on average, and was about as often too wide as too narrow.", "r²SCAN+U can choose the wrong magnetic order, or give one to a crystal that really has none."], "caution": "Some of these results are doubtful; see the notes after them.", "values": {"sites": {"Ca": {"Vzz_1e21_V_per_m2": 2.93, "asymmetry": 0.67, "isotope": "43Ca", "quadrupole_coupling_size_MHz": 2.89, "highest_NQR_line_MHz": 0.59}, "Fe1": {"Vzz_1e21_V_per_m2": 12.7, "asymmetry": 0.02}, "Fe2": {"Vzz_1e21_V_per_m2": -5.32, "asymmetry": 0.53}, "Fe3": {"Vzz_1e21_V_per_m2": 15.2, "asymmetry": 0.15}, "O1": {"Vzz_1e21_V_per_m2": 4.1, "asymmetry": 0.8, "Vzz_axis": "along c", "isotope": "17O", "quadrupole_coupling_size_MHz": 2.54, "highest_NQR_line_MHz": 0.693}, "O2": {"Vzz_1e21_V_per_m2": -1.89, "asymmetry": 0.92, "Vzz_axis": "towards a neighbouring Fe", "isotope": "17O", "quadrupole_coupling_size_MHz": 1.17, "highest_NQR_line_MHz": 0.313}, "O3": {"Vzz_1e21_V_per_m2": 1.77, "asymmetry": 0.75, "Vzz_axis": "at 28° to its shortest bond (to Fe)", "isotope": "17O", "quadrupole_coupling_size_MHz": 1.1, "highest_NQR_line_MHz": 0.303}, "O4": {"Vzz_1e21_V_per_m2": -1.37, "asymmetry": 0.54, "Vzz_axis": "towards a neighbouring Fe", "isotope": "17O", "quadrupole_coupling_size_MHz": 0.848, "highest_NQR_line_MHz": 0.242}}}, "structure": {"cell": {"a": 3.066, "b": 9.988, "c": 18.232}, "sites": [["Ca", "4c", 0, 0.2266, 0.25], ["Fe", "4a", 0, 0, 0], ["Fe", "8f", 0, 0.2677, 0.5756], ["Fe", "8f", 0, 0.4743, 0.1561], ["O", "4c", 0, 0.5584, 0.25], ["O", "8f", 0, 0.0977, 0.0983], ["O", "8f", 0, 0.1723, 0.6654], ["O", "8f", 0, 0.3519, 0.0319]], "relaxed_in": "r²SCAN+U (U = 2.5 eV on Fe)", "starting_structure": "a calculated one from the Materials Project"}, "ground_state": {"method": "r²SCAN+U", "program": "dft", "energy_above_hull_meV_per_atom": 25, "magnetic_order": "antiferromagnetic"}, "notes_on_the_results": {"notes": ["By Löwdin's projections, O1's p orbital along the axis of Vzz holds 1.68 electrons, and the two across it 1.75 each on average; O2's p orbital along the axis of Vzz holds 1.77 electrons, and the two across it 1.74 each on average; O3's p orbital along the axis of Vzz holds 1.70 electrons, and the two across it 1.74 each on average. These counts move charge from anions to cations, so they compare only between sites with like neighbours, and to about 0.03 electron. In our tests an imbalance of under 0.2 electron followed the gradient poorly.", "Where the asymmetry is near 1, Vzz's sign and axis say little.", "The remaining notes are on the crystal's structure and ground state.", "Another structure of this formula, one from the Materials Project in space group P2_1/m, lies 17 meV per atom below the crystal.", "The lowest calculated mixture of competing phases rests on the fitted energy of Fe, with which that metal's compounds are usually off by 0.1 eV for each of its atoms, and seldom by over 0.3. Alloys and other metal-rich compounds of Fe are left out in r²SCAN+U, and one of them might lower the mixture.", "In its magnetic order, a distortion shifts atoms by up to 0.01 Å, which is averaged out in the structure that is given.", "The electrons with a U may settle in several states, and this is the lowest that a search found in this cell."]}, "run_times": {"this_property": ["r²SCAN+U single point with electric field gradients (52 atoms, 84 k-points, spin-polarised): 2.8 min on 16 vCPUs (AMD EPYC).", "r²SCAN+U single point (52 atoms, 84 k-points, spin-polarised): 4.7 min on 16 vCPUs (AMD EPYC).", "Together these used 2.0 vCPU-hours."]}}